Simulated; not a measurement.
{"formula": "BaNbO3", "space_group": "P6_3/mmc", "property": "band gap", "method": {"name": "HSE06, without phonons or spin–orbit coupling, but for the values that name the coupling", "program": "dft"}, "notes": ["The change that spin–orbit coupling makes to the gap is from HSE06 made self-consistent with it."], "structure": {"cell": {"a": 5.976, "c": 9.415}, "sites": [["Ba", "2a", 0, 0, 0], ["Ba", "2c", "1/3", "2/3", 0.25], ["Nb", "4f", "1/3", "2/3", 0.6188], ["O", "6g", 0.5, 0, 0], ["O", "6h", 0.8264, 0.6528, 0.25]], "relaxed_in": "r²SCAN", "starting_structure": "a calculated one from the Open Quantum Materials Database"}, "values": {"band_gap_eV": 0.86, "gap_type": "direct", "valence_top_at": "Γ", "conduction_bottom_at": "Γ", "least_direct_gap_eV": 0.86, "band_gap_with_spin_orbit_eV": 0.83, "least_direct_gap_with_spin_orbit_eV": 0.83}, "ground_state": {"method": "r²SCAN", "program": "dft", "energy_above_hull_meV_per_atom": 79, "band_gap_eV": 0.1, "magnetic_order": "none"}, "notes_on_the_results": {"notes": ["The remaining notes are on the crystal's structure and ground state.", "The crystal lies 79 meV per atom above another structure of this formula, one from the Materials Project in space group Pm-3m."], "on_the_method": {"known_error": "In our tests on 27 semiconductors to which it gave under 1 eV, HSE06 missed the measured gap by 0.2 eV on average."}}, "run_times": {"this_property": ["HSE06 single point with band energies, 4 runs (20 atoms): from 29 s (48 k-points, bands at 2 k-points) to 84 s (75 k-points, bands at 3 k-points) on 16 vCPUs (AMD EPYC), summing to 3.6 min.", "HSE06 single point, 2 runs (20 atoms): 37 s (48 k-points) and 47 s (75 k-points) on 16 vCPUs (AMD EPYC).", "r²SCAN+SOC single point with band energies (20 atoms, 75 k-points, with a search for the band edges over many further k-points): 17 s on 16 vCPUs (AMD EPYC).", "HSE06+SOC single point (20 atoms, 48 k-points): 3.6 min on 16 vCPUs (AMD EPYC).", "HSE06+SOC single point with band energies (20 atoms, 48 k-points, bands at 3 k-points): 3.4 min on 32 vCPUs (AMD EPYC).", "Together these used 4.2 vCPU-hours."]}}